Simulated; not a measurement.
{"material": "amorphous In₄₅Sn₃₄Si₂₁ oxide", "family": "amorphous oxide semiconductors", "design": {"base": "In", "second": "Sn", "second_percent": 34, "third": "Si", "third_percent": 21, "fourth": null, "fourth_percent": 0}, "nominal_atomic_percent": {"In": 16.22, "O": 63.96, "Si": 7.57, "Sn": 12.25}, "method": "One cell of this glass, which learned potentials quenched from the melt and DFT then relaxed. One cell's values scatter about the glass's. Springs kept the hot anions from pairing. So fast a quench leaves more disorder than a real glass has, and the composition may really crystallise or unmix. VASP then calculated the cells in r²SCAN+rVV10 at one k-point, without spin. A cell counts as relaxed if no force is over 0.15 eV/Å. A learned potential proposes how the ions follow a strain or a field, and directions in which it slides are pinned. That can leave one cell's modulus a fifth too high. The moduli are Voigt's averages, an upper bound. Neighbours are counted within 1.32 times the cation's usual distance to its three nearest anions, and their means are over the cations. The mean bond length averages each kind of bond's median. The formation energy is from the elements' crystals and molecules, whose runs had their own cutoff and k-meshes, with no correction. The electrons' responses are plain r²SCAN's. ε∞ is from our DFT code, by perturbation theory on a 3×3×3 mesh, with the cells as VASP had relaxed them. The ions' part of κ is VASP's, with Born charges from a finite field at one k-point. The spectrum is VASP's, of independent electrons on a 3×3×3 mesh, with the empty bands raised by HSE06's shift. Tauc's line is fitted where α is 30,000 to 200,000 per cm, and no gap is given where it ends well below the cells' lowest transitions. The index is at 633 nm, from our DFT code's ε∞, with that spectrum's dispersion.", "check_against_measurements": {"summary": "Against measurements on dense films and bulk glasses of oxides and oxynitrides, this method's mean error, and its root-mean-square error in a change, were: density 1% low and 5% (45 cases); Young's modulus 18% low and 21% (29 cases); index 1% high and 3% (34 cases); dielectric constant κ 3% low and 37% (76 cases); Tauc gap 13% low and 23% (31 cases, and 1 with no value). Over amorphous materials of all sorts, they were 1% high and 2% for 50 bond lengths, and 1% high and 13% for 53 coordination numbers. No formation energy or thermal conductivity was compared. Those cases had ε∞ from VASP's finite field at one k-point, so the index and κ with our DFT code's ε∞ haven't been compared with measurements.", "properties": {"density": {"bar": "met", "least_change_taken_as_resolved": "12%"}, "Young's modulus": {"bar": "missed, with an error in a change of 21% (23% among films), against a bar of 11% and 64% for predicting no change", "least_change_taken_as_resolved": "26%"}, "refractive index": {"bar": "missed, with an error in a change of 4.1% among films, against a bar of 3.5% and 19% for predicting no change", "least_change_taken_as_resolved": "7%"}, "dielectric constant κ": {"bar": "missed, with an error in a change of 37% (45% among films), against a bar of 15% and 90% for predicting no change", "least_change_taken_as_resolved": "57%"}, "mean bond length": {"bar": "missed, with an error in a change of 2.7% among films, against a bar of 2% and 22% for predicting no change", "least_change_taken_as_resolved": "4%"}, "mean coordination number": {"bar": "missed, with an error in a change of 13% (15% among films), against a bar of 10% and 69% for predicting no change", "least_change_taken_as_resolved": "17%"}}}, "atoms_in_the_cell": {"In": 16, "O": 64, "Si": 8, "Sn": 12}, "density_g_per_cm3": 5.92, "youngs_modulus_gpa": 128.538, "mean_coordination": 5.472, "mean_bond_length_angstrom": 2.051, "formation_energy_ev_per_atom": -2.053, "static_dielectric_constant": 11.746, "refractive_index": 2.002, "bulk_modulus_gpa": 100.531, "shear_modulus_gpa": 49.941, "electronic_dielectric_constant": 3.858, "hse06_gap_between_levels_at_gamma_ev": 2.813, "failures": [], "structure_from_the_learned_potential": {"cubic_cell_side_angstrom": 10.833, "positions_angstrom": {"In": [[9.908, 9.178, 8.707], [5.183, 3.644, 0.309], [7.181, 1.048, 9.407], [8.793, 10.785, 3.053], [1.413, 3.641, 10.78], [0.737, 0.21, 0.912], [6.022, 3.597, 7.54], [8.448, 7.906, 5.725], [3.494, 2.008, 8.779], [2.461, 9.067, 7.453], [9.092, 4.19, 9.873], [9.6, 3.485, 6.224], [3.18, 4.699, 6.239], [10.783, 5.685, 4.236], [3.648, 5.955, 9.354], [5.733, 9.745, 3.785]], "O": [[4.785, 10.624, 5.603], [2.976, 3.49, 4.451], [4.765, 5.451, 7.642], [3.894, 2.834, 1.996], [6.736, 7.334, 9.694], [9.933, 4.819, 2.46], [8.435, 2.143, 10.568], [7.21, 6.666, 7.112], [4.044, 2.792, 6.871], [7.508, 3.577, 5.97], [2.239, 9.519, 0.263], [5.455, 4.984, 5.304], [7.4, 9.402, 6.899], [8.873, 6.545, 4.243], [0.967, 7.946, 8.983], [10.175, 9.713, 1.856], [0.717, 10.371, 7.298], [1.475, 2.212, 9.016], [2.03, 8.983, 5.314], [10.006, 1.364, 6.207], [4.073, 0.811, 0.334], [6.633, 1.148, 7.299], [4.432, 0.506, 3.138], [5.544, 2.497, 9.307], [0.367, 7.793, 0.481], [7.152, 9.702, 2.104], [7.194, 4.716, 8.903], [1.596, 3.991, 2.181], [10.028, 7.852, 7.145], [7.935, 4.32, 0.86], [3.401, 6.703, 5.45], [0.092, 2.296, 0.815], [6.308, 2.206, 1.218], [3.762, 8.162, 3.257], [1.413, 6.943, 3.71], [3.89, 5.302, 2.784], [2.123, 0.968, 2.151], [7.146, 4.216, 3.347], [8.808, 7.331, 1.479], [5.602, 2.489, 4.547], [3.275, 8.182, 9.338], [6.025, 10.132, 9.47], [2.611, 6.743, 0.376], [0.202, 4.973, 9.828], [7.336, 0.288, 4.474], [2.095, 5.643, 7.827], [9.086, 6.321, 9.063], [3.322, 3.804, 10.035], [6.384, 7.983, 4.794], [3.697, 10.73, 8.39], [0.069, 10.706, 9.851], [10.499, 5.335, 6.404], [0.03, 3.573, 4.579], [9.63, 2.957, 8.246], [4.991, 5.662, 0.121], [6.408, 6.819, 2.027], [2.144, 1.078, 5.558], [10.708, 0.885, 3.519], [4.568, 8.405, 7.166], [8.82, 9.0, 10.548], [8.716, 2.075, 2.396], [8.899, 0.197, 8.276], [9.58, 9.783, 5.079], [4.989, 8.612, 0.783]], "Si": [[2.63, 7.72, 4.387], [9.832, 8.44, 0.909], [3.671, 1.175, 1.877], [3.053, 3.962, 2.89], [7.823, 2.68, 1.188], [6.437, 3.829, 4.702], [1.802, 8.021, 10.506], [7.492, 6.334, 8.693]], "Sn": [[10.656, 2.858, 2.742], [5.389, 6.866, 6.132], [5.566, 10.125, 7.383], [4.13, 9.832, 10.282], [0.134, 6.209, 8.127], [0.574, 10.785, 5.227], [3.96, 1.559, 5.046], [7.017, 8.252, 0.645], [4.32, 6.856, 1.672], [8.248, 0.278, 6.245], [10.727, 1.221, 8.354], [8.102, 5.72, 2.522]]}}, "structure_relaxed_by_dft": {"cubic_cell_side_angstrom": 10.815, "positions_angstrom": {"In": [[9.891, 9.162, 8.694], [5.198, 3.643, 0.297], [7.176, 1.039, 9.401], [8.776, 10.757, 3.052], [1.421, 3.648, 10.769], [0.742, 0.199, 0.932], [6.016, 3.578, 7.522], [8.435, 7.893, 5.71], [3.493, 2.004, 8.77], [2.45, 9.04, 7.446], [9.07, 4.176, 9.863], [9.591, 3.472, 6.21], [3.162, 4.69, 6.228], [10.767, 5.668, 4.216], [3.655, 5.948, 9.333], [5.709, 9.719, 3.774]], "O": [[4.763, 10.6, 5.606], [2.975, 3.485, 4.446], [4.759, 5.433, 7.622], [3.903, 2.85, 1.989], [6.708, 7.336, 9.667], [9.912, 4.799, 2.442], [8.429, 2.128, 10.565], [7.2, 6.648, 7.092], [4.036, 2.782, 6.862], [7.501, 3.576, 5.954], [2.235, 9.498, 0.282], [5.443, 4.982, 5.279], [7.393, 9.381, 6.903], [8.859, 6.54, 4.22], [0.974, 7.933, 8.966], [10.16, 9.68, 1.863], [0.722, 10.354, 7.294], [1.473, 2.226, 8.984], [2.022, 8.981, 5.299], [9.993, 1.36, 6.189], [4.044, 0.828, 0.322], [6.62, 1.15, 7.291], [4.428, 0.506, 3.132], [5.546, 2.488, 9.294], [0.361, 7.769, 0.467], [7.139, 9.688, 2.097], [7.179, 4.707, 8.891], [1.598, 3.996, 2.175], [10.022, 7.839, 7.125], [7.898, 4.306, 0.855], [3.384, 6.698, 5.437], [0.097, 2.291, 0.803], [6.291, 2.176, 1.218], [3.758, 8.165, 3.248], [1.401, 6.942, 3.689], [3.888, 5.313, 2.797], [2.121, 0.997, 2.159], [7.136, 4.202, 3.327], [8.785, 7.304, 1.453], [5.597, 2.477, 4.545], [3.28, 8.162, 9.339], [6.016, 10.111, 9.469], [2.604, 6.717, 0.386], [0.199, 4.963, 9.804], [7.317, 0.271, 4.471], [2.092, 5.651, 7.808], [9.067, 6.325, 9.055], [3.328, 3.803, 10.017], [6.37, 7.972, 4.788], [3.683, 10.708, 8.382], [0.078, 10.689, 9.846], [10.485, 5.321, 6.389], [0.046, 3.557, 4.57], [9.602, 2.946, 8.236], [4.996, 5.658, 0.124], [6.394, 6.817, 2.026], [2.129, 1.092, 5.548], [10.7, 0.869, 3.503], [4.555, 8.38, 7.162], [8.797, 8.998, 10.528], [8.705, 2.067, 2.407], [8.888, 0.2, 8.268], [9.564, 9.761, 5.072], [4.978, 8.612, 0.791]], "Si": [[2.619, 7.718, 4.37], [9.812, 8.418, 0.901], [3.674, 1.193, 1.875], [3.053, 3.969, 2.888], [7.805, 2.664, 1.201], [6.425, 3.822, 4.687], [1.804, 7.999, 10.493], [7.474, 6.327, 8.678]], "Sn": [[10.649, 2.845, 2.733], [5.376, 6.85, 6.117], [5.555, 10.099, 7.378], [4.118, 9.825, 10.272], [0.13, 6.199, 8.111], [0.576, 10.761, 5.221], [3.954, 1.554, 5.047], [6.998, 8.25, 0.635], [4.317, 6.85, 1.67], [8.231, 0.279, 6.237], [10.712, 1.219, 8.351], [8.086, 5.712, 2.507]]}}, "run_times": ["r²SCAN response to a field in our DFT code, 4 runs (97 to 100 atoms): 25 to 31 s each on one H100."]}